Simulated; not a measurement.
{"formula": "Au3HfTe4", "space_group": "P-43m", "property": "Mössbauer parameters", "of": {"nucleus": "197Au"}, "method": {"name": "r²SCAN+rVV10", "program": "dft", "known_error": "Those of linear gold(I) were 11 to 38% too small, and those of square-planar gold(III) up to 1.9 mm/s off, most of all where the measured one is near zero."}, "notes": ["Spin–orbit coupling is left out, which can move the gradients at and beside Au, Hf and Te. In our tests it moved some heavy elements' by next to nothing, and Bi's in Bi₂Se₃ by over half."], "values": {"sites": {"Au": {"isomer_shift_mm_per_s": null, "quadrupole_splitting_mm_per_s": -0.93, "Vzz_1e21_V_per_m2": -8.77, "asymmetry": 0, "Vzz_axis": "along ⟨100⟩"}}}, "structure": {"cell": {"a": 6.151}, "sites": [["Au", "3c", 0, 0.5, 0.5], ["Hf", "1b", 0.5, 0.5, 0.5], ["Te", "4e", 0.2335, 0.2335, 0.2335]], "relaxed_in": "r²SCAN+rVV10", "starting_structure": "a calculated one from the Alexandria database"}, "ground_state": {"method": "r²SCAN+rVV10", "program": "dft", "energy_above_hull_meV_per_atom": 63, "magnetic_order": "none"}, "notes_on_the_results": {"notes": ["The parameters are for atoms at rest. Velocities are for the γ ray of 77.3 keV. The splitting has the sign of eQVzz, for the ground level's tabulated quadrupole moment Q of +547 mb (Stone, IAEA, INDC(NDS)-0833, 2021).", "At Au the isomer shift comes out as +0.95 mm/s.", "By Löwdin's projections in the DFT code, Au's d orbitals hold 9.68 electrons, and dxy + dx²−y² − (dxz + dyz)/2 − dz² is +0.03, with z along the axis of Vzz. These counts move charge from anions to cations, so they compare only between sites with like neighbours, and to about 0.03 electron. A positive imbalance makes Vzz more positive, but uneven p orbitals, which aren't counted, often outweigh it.", "The isomer shift is against a source in Pt, from the density at the nucleus by a straight line that is fitted to the measured shifts of 12 sites. It misses those by nearly a fifth of their range, so the shift isn't given as a value."]}, "run_times": {"this_property": ["r²SCAN+rVV10 single point with electric field gradients (8 atoms, 2,048 k-points): 56 s on 4 vCPUs (Intel Xeon).", "r²SCAN+rVV10 single point with electric field gradients on a coarser k-mesh as a check (8 atoms, 864 k-points): 46 s on 4 vCPUs (Intel Xeon).", "r²SCAN+rVV10 single point (8 atoms, 500 k-points): 31 s on 4 vCPUs (AMD EPYC).", "Together these used 8.9 vCPU-minutes."]}}